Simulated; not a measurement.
{"film": "amorphous In–Zn oxide (In:Zn = 5:1)", "defect": "an oxygen vacancy", "method": "Plane-wave PAW DFT in VASP 6.6.1, with the potentials In_d, Ga_d_GW, Zn, O and H, at 450 eV, in a periodic amorphous cell of about 72 metal atoms, made self-consistent at the one k-point (¼, ¼, ¼). Each run begins with a rough one in PBEsol, which in a charged cell gives a BRMIX warning, as it starts from neutral atoms. Every run is a single point at a structure that r²SCAN relaxed in our DFT code, in a cell that a learned potential had quenched. A defect's structure is a minimum from a search about one site. It needn't be the lowest there, nor its charge the stable one. The cell has one defect for about 100 O, and a uniform background cancels any charge. Its O are matched to the perfect film's by the least movement, which also names any vacant site, and a distance from the defect is from the nearest of that site and its H. The O K edge is the absorption of X-rays by one O's 1s electron, in the dipole approximation, as the mean of three polarisations. The cell is made self-consistent, without spin, with a whole 1s electron or half of one taken from that O and from the cell, in the meta-GGA r²SCAN or LAK. With that density held, the empty levels are found at four special k-points. A line's energy is its level, plus the cost in total energy of the whole hole in the same functional, plus one constant for each method, which puts crystalline ZnO's highest peak at 537.6 eV, the median of seven published spectra, which span 1.1 eV. Lines are Gaussians, 1 eV wide at half height, and there are no vibrations or excitations of a second electron. Everything is for 528 to 548 eV. The edge is where the cross-section first reaches 0.25 Mb, the mean energy is weighted by it, and a peak is a maximum that stands out by 3% of the highest. An initial-state shift is the depth of r²SCAN's 1s level with no hole, less the mean in the perfect cell. For that, the levels of the half of the atoms that lie furthest from the defect are aligned with the perfect cell's. The O is the hydroxyl's, or at a vacancy the one within 4 Å whose level the vacancy changes most, up or down. It's compared with the O at the same site of the perfect film. A film's spectrum would be the mean over all its O. The initial-state shifts aren't corrected for the charged defect's periodic images or background. In, Ga and Zn count as bonded to O within 2.65, 2.35 and 2.5 Å, and to H within 2.45, 2.2 and 2.25, and H to O within 1.3.", "film's_making": "The film is modelled by 7 cubic, periodic and stoichiometric cells of 174 atoms, with no surface and no hydrogen of their own. A learned potential cooled each from a melt, at 30 K/ps from 1,900 to 700 K, at no pressure. Most compositions were cooled more slowly, but those like this one then tend to crystallise. 1 more of this film's cells was dropped for beginning to crystallise. r²SCAN relaxed the cells to zero pressure, though a cube keeps a shear stress of about 1 GPa, and aged them: it put a vacancy (neutral, and +2) or a proton at each O, or a hydride beside each metal atom, relaxed, undid that and relaxed again, and kept any form that was over 0.04 eV lower with no O–O or metal–metal bond. A wider search can still find lower ones. A sputtered or ALD film isn't made so, and its structure may differ.", "known_errors": "At three sites in r²SCAN with a whole hole, a 3×3×3 mesh in place of the four k-points changed the cross-section by 1% on average, and moved the edge and peaks by at most 0.1 eV, though a faint peak can come or go. No larger cell was tried, and no second code has repeated a spectrum.", "lab_check": "Six measured peaks of crystalline β-Ga₂O₃, In₂O₃ and Mg(OH)₂ were compared with our nearest ones. On the scale that we had fixed beforehand, from the highest peaks of ZnO and MgO, r²SCAN's with a whole hole were 1.0 eV off on average, or 30% of the peaks' spacing, which misses our bar of 15%. That matched different peaks of MgO, so after seeing the spectra we set the scale here on ZnO alone. On it the miss is 0.5 eV (15%) with a whole hole in either functional, which is no fresh test. Half a hole does as well on the oxides, but gives no separate first peak in the hydroxide. The heights weren't checked, and we found no measured spectrum of a film like these or of a defect.", "series": "O K edges: oxygen vacancies in amorphous In–Zn oxide (In:Zn = 5:1)", "cell": {"name": "cell 3, site 164", "atoms_with_no_defect": "In60 Zn12 O102", "side_Å": 13.24, "film's_density_g/cm³": 6.63}, "charge": "+2", "metals_about_the_vacant_site_in_the_perfect_film": "In2Zn", "atoms_within_4_Å_of_the_defect_or_described_below,_by_their_numbers_in_this_cell,_xyz_in_Å": "the vacant site: 0.00 0.00 0.00; Zn 60: 1.80 0.20 -1.46; In 28: -0.79 -2.09 -1.21; O 78: 1.87 -1.09 1.60; O 110: -1.88 -1.91 0.60; O 90: 1.13 -1.74 -1.88; O 171: -1.81 2.07 -0.76; In 38: -0.88 2.51 1.07; O 126: 0.54 1.66 2.36; O 145: 2.54 1.62 -0.01; O 74: -1.66 -0.62 -2.45; O 103: 0.86 1.47 -2.52; Zn 67: 2.24 -2.26 -0.11; In 24: -0.24 -2.46 2.05; In 33: 2.49 0.90 1.96; In 51: -1.20 1.51 -2.68; O 135: 0.51 -3.41 0.29; O 101: -1.23 -0.99 3.23; O 85: 3.40 -0.80 -0.90; O 157: 0.26 3.79 -0.15; O 164: -2.43 2.06 2.35", "O": "atom 90", "is": "the most changed O within 4 Å", "neighbours_(and_how_many_O_each_metal_has)": "In at 2.06 Å (5 O), Zn at 2.10 Å (4 O), Zn at 2.15 Å (5 O), In at 2.29 Å (5 O)", "from_the_defect_Å": 2.8, "in_the_perfect_film": "In at 2.08 Å (6 O), In at 2.09 Å (5 O), Zn at 2.15 Å (5 O), Zn at 2.36 Å (5 O)", "moved_from_there_Å": 0.13, "initial-state_shift_in_r²SCAN_eV": 0.36, "of_which_the_change_from_the_perfect_film_eV": 0.68, "absorption_in_the_perfect_film": {"cross-section_in_Mb_at_every_0.5_eV_from_528_eV": {"r²SCAN, whole hole": "0.00 0.00 0.00 0.01 0.03 0.08 0.17 0.32 0.54 0.77 0.86 0.80 0.83 0.89 0.83 0.78 0.73 0.73 0.75 0.67 0.55 0.48 0.45 0.46 0.46 0.46 0.45 0.40 0.35 0.32 0.33 0.35 0.36 0.39 0.41 0.41 0.42 0.41 0.39 0.37 0.38", "r²SCAN, half a hole": "0.00 0.00 0.01 0.03 0.07 0.13 0.22 0.35 0.56 0.79 0.85 0.83 0.91 0.93 0.93 0.92 0.91 0.95 0.95 0.82 0.70 0.65 0.63 0.62 0.60 0.57 0.51 0.45 0.41 0.39 0.41 0.42 0.43 0.45 0.46 0.47 0.47 0.44 0.41 0.41 0.44", "LAK, whole hole": "0.00 0.00 0.00 0.01 0.04 0.09 0.18 0.33 0.55 0.76 0.85 0.81 0.82 0.86 0.81 0.75 0.70 0.70 0.71 0.64 0.52 0.45 0.43 0.44 0.44 0.44 0.43 0.39 0.34 0.32 0.32 0.34 0.36 0.39 0.40 0.41 0.42 0.41 0.38 0.37 0.37"}, "peaks_in_eV_(and_Mb)": {"r²SCAN, whole hole": "532.9 (0.86), 534.5 (0.89), 536.9 (0.75), 546.2 (0.42)", "r²SCAN, half a hole": "536.7 (0.96), 545.7 (0.48)", "LAK, whole hole": "533.0 (0.85), 534.4 (0.86), 546.1 (0.42)"}, "edge_eV": {"r²SCAN, whole hole": 531.29, "r²SCAN, half a hole": 531.13, "LAK, whole hole": 531.25}, "mean_energy_eV": {"r²SCAN, whole hole": 538.28, "r²SCAN, half a hole": 538.33, "LAK, whole hole": 538.27}}, "absorption_with_the_defect": {"cross-section_in_Mb_at_every_0.5_eV_from_528_eV": {"r²SCAN, whole hole": "0.00 0.00 0.00 0.00 0.03 0.10 0.20 0.36 0.58 0.88 1.11 1.01 0.78 0.68 0.69 0.66 0.67 0.66 0.63 0.59 0.54 0.50 0.45 0.46 0.49 0.49 0.48 0.45 0.40 0.37 0.36 0.32 0.32 0.37 0.44 0.48 0.46 0.43 0.41 0.38 0.37", "r²SCAN, half a hole": "0.00 0.00 0.00 0.02 0.06 0.14 0.26 0.39 0.57 0.90 1.19 1.16 0.93 0.82 0.76 0.83 0.88 0.84 0.78 0.73 0.67 0.59 0.56 0.59 0.62 0.63 0.58 0.50 0.46 0.45 0.41 0.38 0.41 0.46 0.51 0.53 0.52 0.49 0.43 0.40 0.44", "LAK, whole hole": "0.00 0.00 0.00 0.01 0.04 0.12 0.22 0.39 0.61 0.91 1.05 0.93 0.74 0.67 0.68 0.65 0.64 0.62 0.60 0.57 0.52 0.49 0.44 0.44 0.47 0.46 0.45 0.43 0.39 0.36 0.35 0.32 0.32 0.38 0.44 0.47 0.44 0.43 0.41 0.38 0.38"}, "peaks_in_eV_(and_Mb)": {"r²SCAN, whole hole": "533.1 (1.12), 540.2 (0.50), 545.5 (0.48)", "r²SCAN, half a hole": "533.2 (1.22), 535.9 (0.88), 540.4 (0.63), 545.4 (0.53)", "LAK, whole hole": "532.9 (1.06), 540.1 (0.47), 545.5 (0.47)"}, "edge_eV": {"r²SCAN, whole hole": 531.19, "r²SCAN, half a hole": 530.98, "LAK, whole hole": 531.1}, "mean_energy_eV": {"r²SCAN, whole hole": 538.3, "r²SCAN, half a hole": 538.3, "LAK, whole hole": 538.27}}, "change_from_the_perfect_film_eV": {"edge": {"r²SCAN, whole hole": -0.1, "r²SCAN, half a hole": -0.15, "LAK, whole hole": -0.15}, "mean energy": {"r²SCAN, whole hole": 0.01, "r²SCAN, half a hole": -0.03, "LAK, whole hole": 0.0}}, "run_times": ["r²SCAN ground state, with core levels and field gradients, in VASP, 2 runs (173 to 174 atoms): 597 to 604 s each on 16 vCPUs (AMD EPYC).", "r²SCAN single point with a core hole, and its absorption at that density, in VASP, 2 runs (173 to 174 atoms): 1,602 to 1,780 s each on 16 vCPUs (AMD EPYC, Intel Xeon).", "r²SCAN single point with half a core hole, and its absorption at that density, in VASP, 2 runs (173 to 174 atoms): 2,357 to 2,486 s each on 16 vCPUs (AMD EPYC, Intel Xeon).", "LAK single point with a core hole, and its absorption at that density, in VASP, 2 runs (173 to 174 atoms): 1,582 to 1,973 s each on 16 vCPUs (AMD EPYC, Intel Xeon).", "LAK ground state, with core levels and field gradients, in VASP, 2 runs (173 to 174 atoms): 675 to 1,086 s each on 16 vCPUs (AMD EPYC, Intel Xeon)."]}